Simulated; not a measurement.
{"formula": "MgHgS2", "space_group": "R3m", "property": "shifts of the vibrations at Γ with pressure", "method": {"name": "harmonic modes at Γ, from force constants by perturbation theory in r²SCAN, in cells with 2% less and more volume, with the shape and atoms relaxed", "program": "The DFT code, with our own scripts for the modes and their slopes", "known_error": "In our tests on 14 insulators without moments, half of 62 measured slopes, all under 10 cm⁻¹ per GPa, were met within 0.4, and nine in ten within 1.1."}, "notes": ["A Grüneisen parameter is −d ln ν/d ln V, and a slope is that times the frequency over the bulk modulus, both at zero pressure and 0 K.", "Under 50 cm⁻¹ neither a Grüneisen parameter nor a slope counts as a value, since a small error in the forces can change them much.", "In our tests, two codes' Grüneisen parameters differed by up to 0.15 for lines above 170 cm⁻¹, and mostly by up to 0.4 for those from 90 to 150, and none under 90 was compared. For a line near 90 cm⁻¹ that pressure softens fast, they were −5.9 and −4.4.", "Polar modes are taken at their transverse frequencies.", "The values leave out spin–orbit coupling."], "caution": "The crystal's structure or ground state is in some doubt; see the notes after the results.", "structure": {"cell": {"a": 4.107, "c": 19.958}, "sites": [["Mg", "3a", 0, 0, 0], ["Hg", "3a", 0, 0, 0.4967], ["S", "3a", 0, 0, 0.3685], ["S", "3a", 0, 0, 0.8772]], "relaxed_in": "r²SCAN", "starting_structure": "a calculated one from the Alexandria database"}, "values": {"highest_mode_slope_cm-1_per_GPa": 9.6, "highest_mode_gruneisen_parameter": 1.71, "least_gruneisen_parameter_of_modes_from_50_cm-1": 0.93, "modes": [{"frequency_cm-1": 44, "symmetry": "E", "allowed_in": "Raman and infrared", "gruneisen_parameter": null, "slope_cm-1_per_GPa": null, "kinetic_energy_and_motion": "S 44%, Mg 34%, Hg 22%"}, {"frequency_cm-1": 149, "symmetry": "A1", "allowed_in": "Raman and infrared", "gruneisen_parameter": 1.3, "slope_cm-1_per_GPa": 3.4, "kinetic_energy_and_motion": "S 51%, Hg 30%, Mg 19%; stretches Hg–S"}, {"frequency_cm-1": 201, "symmetry": "E", "allowed_in": "Raman and infrared", "gruneisen_parameter": 1.81, "slope_cm-1_per_GPa": 6.2, "kinetic_energy_and_motion": "S 90%; stretches Hg–S"}, {"frequency_cm-1": 269, "symmetry": "A1", "allowed_in": "Raman and infrared", "gruneisen_parameter": 0.93, "slope_cm-1_per_GPa": 4.3, "kinetic_energy_and_motion": "S 79%, Mg 21%; stretches Hg–S"}, {"frequency_cm-1": 327, "symmetry": "E", "allowed_in": "Raman and infrared", "gruneisen_parameter": 1.91, "slope_cm-1_per_GPa": 10.6, "kinetic_energy_and_motion": "Mg 56%, S 44%; stretches Mg–S"}, {"frequency_cm-1": 330, "symmetry": "A1", "allowed_in": "Raman and infrared", "gruneisen_parameter": 1.71, "slope_cm-1_per_GPa": 9.6, "kinetic_energy_and_motion": "Mg 52%, S 48%; stretches Mg–S"}], "bulk_modulus_GPa": 59, "percent_change_of_axes_for_1_percent_of_volume": {"a": 0.33, "c": 0.35}}, "ground_state": {"method": "r²SCAN", "program": "dft", "energy_above_hull_meV_per_atom": 40, "magnetic_order": "none"}, "notes_on_the_results": {"notes": ["A separate calculation of its harmonic spectrum, by frozen waves, found no imaginary mode at its own wavevectors.", "The remaining notes are on the crystal's structure and ground state.", "Another structure of this formula, one from Alexandria in space group Pna2_1, lies 5 meV per atom below the crystal.", "Without spin–orbit coupling, a narrow gap in r²SCAN of a compound of Sb, Te, Hg or Tl can be too wide as well as too narrow."]}, "run_times": {"this_property": ["r²SCAN relaxation in a fixed cell, 5 runs (4 atoms, 500 k-points): from 8 s (1 step) to 13 s (4 steps) on 4 vCPUs (AMD EPYC), summing to 54 s.", "r²SCAN DFPT Γ-point phonons with their ground state, 4 runs (4 atoms): from 7 s (256 k-points) to 31 s (864 k-points) on 16 vCPUs, summing to 60 s.", "Together these used 20 vCPU-minutes."]}}